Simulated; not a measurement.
{"formula": "NaSbO3", "space_group": "Pnma", "property": "band gap under pressure", "method": {"name": "r²SCAN, from cells of slightly less and more volume with the shape and atoms relaxed, at 0 K", "program": "dft", "known_error": "In our tests of r²SCAN on nine mostly stiff crystals without moments, the gap's dE/d ln V was on average 1.0 eV from the measured one and its dE/dP 7 meV per GPa, though a soft crystal's error per GPa can be many times that."}, "notes": ["The slopes leave out spin–orbit coupling, which can change them.", "The remaining notes are on the crystal's structure and ground state.", "A real form can lie above another if it is made at high pressure or temperature. DFT can also misrank two forms, as r²SCAN puts rutile above anatase, and hcp Co above bcc.", "The gap in r²SCAN is typically 20 to 30% too narrow, by our tests."], "caution": "The crystal's structure or ground state is in some doubt; see the notes after the results.", "values": {"gap_slope_with_pressure_meV_per_GPa": 71.8, "gap_slope_with_log_volume_eV": -10.7, "least_direct_gap_slope_with_log_volume_eV": -10.7, "hydrostatic_bulk_modulus_GPa": 149}, "structure": {"cell": {"a": 5.462, "b": 7.677, "c": 5.388}, "sites": [["Na", "4c", 0.04, 0.25, 0.4912], ["Sb", "4a", 0, 0, 0], ["O", "4c", 0.4765, 0.25, 0.5882], ["O", "8d", 0.2052, 0.5454, 0.7027]], "relaxed_in": "r²SCAN", "starting_structure": "a measured one from the Crystallography Open Database"}, "ground_state": {"method": "r²SCAN", "program": "dft", "energy_above_hull_meV_per_atom": 49, "band_gap_eV": 2.12, "band_gap_with_spin_orbit_eV": 2.12, "magnetic_order": "none"}, "notes_on_the_results": {"notes": ["With 2% less and more volume (steps of 0.02 in ln V), and the shape and atoms relaxed, the pressure changes by +3.11 and −2.85 GPa, which is a bulk modulus of 149 GPa. Each 1% of volume changes a by 0.28%, b by 0.34% and c by 0.38%.", "The r²SCAN gap changes by +218 meV when squeezed and by −211 meV when stretched, so dE/d ln V is −10.71 eV and dE/dP is 71.8 meV per GPa.", "The gap stays direct, so the least direct gap has nearly the same slope.", "The remaining notes are on the crystal's structure and ground state.", "The crystal lies 49 meV per atom above another structure of this formula, a measured one (COD 9005220) in space group R-3."]}, "run_times": {"this_property": ["r²SCAN relaxation in a fixed cell, 6 runs (20 atoms, 200 k-points): from 9 s (1 step) to 18 s (4 steps) on 16 vCPUs, summing to 83 s.", "r²SCAN single point with band energies, 3 runs (20 atoms, 36 k-points, bands at 54 k-points): 7 s each on 16 vCPUs (AMD EPYC), summing to 21 s.", "Together these used 28 vCPU-minutes."]}}